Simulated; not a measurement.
{"formula": "K2BaHgF6", "space_group": "P2_1/c", "property": "electric field gradients and quadrupole couplings", "method": {"name": "r²SCAN", "program": "dft", "known_error": "These runs use's own PAW data, which differ from the ground state's."}, "notes": ["The gradients are for atoms at rest. Vzz is the tensor's principal value of largest size. A coupling is the size of eQVzz/h, for the isotope's tabulated quadrupole moment Q (Stone, IAEA, INDC(NDS)-0833, 2021). A site's number counts its element's sites in the structure's order.", "Spin–orbit coupling is left out, which can move the gradients at and beside Hg. In our tests it moved some heavy elements' by next to nothing, and Bi's in Bi₂Se₃ by over half.", "We haven't compared a gradient at Hg with measurement, so the known error doesn't cover it.", "The remaining notes are on the crystal's structure and ground state.", "The gap of a halide in r²SCAN is typically 25 to 35% too narrow, by our tests.", "With spin–orbit coupling a gap in r²SCAN is usually too narrow, so it needn't be nearer the real one than the gap without."], "caution": "Some of these results are doubtful; see the notes after them.", "structure": {"cell": {"a": 6.39, "b": 6.619, "c": 10.917, "beta": 123.73}, "sites": [["K", "4e", 0.2782, 0.0588, 0.7542], ["Ba", "2a", 0, 0, 0], ["Hg", "2d", 0.5, 0, 0.5], ["F", "4e", 0.1338, 0.0662, 0.2668], ["F", "4e", 0.2901, 0.6948, 0.0716], ["F", "4e", 0.3859, 0.2139, 0.0715]], "relaxed_in": "r²SCAN", "starting_structure": "a calculated one from the Alexandria database"}, "values": {"sites": {"K": {"Vzz_1e21_V_per_m2": 1.85, "asymmetry": 0.95, "isotope": "39K", "quadrupole_coupling_size_MHz": 2.7, "highest_NQR_line_MHz": 1.54}, "Ba": {"Vzz_1e21_V_per_m2": 5.13, "asymmetry": 0.18, "isotope": "137Ba", "quadrupole_coupling_size_MHz": 29.3, "highest_NQR_line_MHz": 14.7}, "Hg": {"Vzz_1e21_V_per_m2": 6.83, "asymmetry": 0.24, "Vzz_axis": "at 82° to its shortest bond (to F)", "isotope": "201Hg", "quadrupole_coupling_size_MHz": 63.9, "highest_NQR_line_MHz": 32.3}, "F1": {"Vzz_1e21_V_per_m2": 5.52, "asymmetry": 0.04}, "F2": {"Vzz_1e21_V_per_m2": 6.17, "asymmetry": 0.14}, "F3": {"Vzz_1e21_V_per_m2": 5.72, "asymmetry": 0.22}}}, "ground_state": {"method": "r²SCAN", "program": "dft", "energy_above_hull_meV_per_atom": 69, "magnetic_order": "none"}, "notes_on_the_results": {"notes": ["Where the asymmetry is near 1, Vzz's sign and axis say little."]}, "run_times": {"this_property": ["r²SCAN single point with electric field gradients (20 atoms, 96 k-points): 83 s on 4 vCPUs (Intel Xeon)."]}}